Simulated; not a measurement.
{"formula": "TmWO4Cl", "space_group": "P-1", "property": "lattice thermal conductivity", "of": {"temperature_K": 300}, "method": {"name": "the phonons' Boltzmann equation with three-phonon, four-phonon and isotope scattering, and wave-like tunnelling between branches, on forces from r²SCAN", "program": "Our DFT code, phono3py 4.13 and FourPhonon 1.3, with our own scripts for the force constants", "known_error": "In our test of r²SCAN near 300 K on 44 crystals that are bonded in three dimensions, it lay typically 13% above single crystals' measured values and 50% above polycrystals', and one in ten was off by a factor of 2."}, "notes": ["The crystal is taken as perfectly ordered, and any mixing of its elements on one kind of site, as in a solid solution, would usually lower the conductivity, and greatly if their masses differ widely.", "The conductivity is a mean over directions, for the perfect lattice as it is at 0 K, whether or not that survives to this temperature.", "The force constants were fitted to the forces in 142 randomly displaced supercells, with Born charges found by perturbation theory in our DFT code with r²SCAN.", "The strongest bonds set the cubic forces' share, which says little of a loosely held atom.", "The carriers' medians are weighted by the heat that each mode carries, and that of the free path needn't be the product of the other two. These medians follow whichever modes still carry the heat, so more scattering can raise them.", "Branches are counted from the lowest at each wavevector.", "The phonons' mesh has 567 wavevectors, and a listed mode's share of the heat is that of all its equivalent wavevectors together. The modes nearest Γ also stand for the longer waves that the mesh misses, so their shares, and those of the lowest frequencies, depend on the mesh.", "Tunnelling between branches is in the conductivity, and is left out of the shares of the heat and of the medians.", "The 4f levels of Tm, which scatter phonons and hold heat in a real crystal, are left out.", "Wavevectors q are in the reciprocal axes of the conventional cell.", "Our tests of these vibrations against measurement had no crystal with a partly filled 4f shell in the core.", "The values leave out spin–orbit coupling.", "The remaining notes are on the crystal's structure and ground state.", "Tm is calculated as trivalent, with its 4f electrons held in the core, so their moment and levels are left out. Its PAW file is pslibrary's, regenerated with an added f projector that was set by agreement with VASP.", "Tm's empty 4f level may really lie below the conduction band, and narrow the gap.", "The gap in r²SCAN is usually too narrow, unless a real 4f level lies inside it.", "The ground state's values with spin–orbit coupling are our DFT code's without it, plus the changes that VASP finds in r²SCAN, since our DFT code can't add it with our PAW files that hold 4f electrons in the core."], "values": {"conductivity_W_per_m_K": 2.6, "conductivity_by_axis_W_per_m_K": {"a": 2.4, "b": 2.7, "c": 2.5}, "principal_conductivities_W_per_m_K": [2.3, 2.4, 3.0], "isotopically_pure_conductivity_W_per_m_K": 2.6, "conductivity_in_100_nm_grains_W_per_m_K": 2.0, "conductivity_by_axis_within_one_100_nm_grain_W_per_m_K": {"a": 1.8, "b": 2.1, "c": 2.0}, "frequency_below_which_heat_is_carried_in_100_nm_grains_cm-1": {"50%": 49, "90%": 221}, "percent_of_heat_by_the_lowest_three_branches_in_100_nm_grains": 69, "lattice_thermal_diffusivity_mm2_per_s": 1.3, "isochoric_heat_capacity_MJ_per_m3_K": 1.93, "heat_carriers": {"median_free_path_nm": 22, "median_speed_km_per_s": 2.2, "median_lifetime_ps": 8.9, "percent_of_heat_capacity_that_carries_half_the_heat": 1.1}, "frequency_below_which_heat_is_carried_cm-1": {"50%": 41, "90%": 191}, "percent_of_heat_by_frequency_cm-1": {"0 to 50": 61, "50 to 100": 20, "100 to 150": 6, "150 to 200": 4, "200 to 250": 3, "250 to 300": 1, "300 to 350": 2, "over 350": 4}, "percent_of_heat_by_branch": {"1": 27, "2": 31, "3": 18, "4": 2, "5": 1, "6": 1, "7 to 42": 20}, "modes_that_carry_the_most_heat": [{"branch": 2, "at": "q = (0, 1/9, 0)", "equivalent_wavevectors": 2, "frequency_cm-1": 17, "speed_km_per_s": 3.2, "lifetime_ps": 48, "percent_of_heat": 2.2}, {"branch": 3, "at": "q = (0, 1/9, 0)", "equivalent_wavevectors": 2, "frequency_cm-1": 29, "speed_km_per_s": 4.7, "lifetime_ps": 22, "percent_of_heat": 2.1}, {"branch": 2, "at": "q = (0, 0, 1/7)", "equivalent_wavevectors": 2, "frequency_cm-1": 18, "speed_km_per_s": 2.4, "lifetime_ps": 66, "percent_of_heat": 2.0}, {"branch": 2, "at": "q = (1/9, 0, 0)", "equivalent_wavevectors": 2, "frequency_cm-1": 19, "speed_km_per_s": 3.0, "lifetime_ps": 41, "percent_of_heat": 1.7}, {"branch": 1, "at": "q = (0, 0, 1/7)", "equivalent_wavevectors": 2, "frequency_cm-1": 13, "speed_km_per_s": 2.0, "lifetime_ps": 76, "percent_of_heat": 1.7}, {"branch": 3, "at": "q = (1/9, 0, 0)", "equivalent_wavevectors": 2, "frequency_cm-1": 27, "speed_km_per_s": 3.9, "lifetime_ps": 20, "percent_of_heat": 1.5}, {"branch": 1, "at": "q = (0, 1/9, 0)", "equivalent_wavevectors": 2, "frequency_cm-1": 13, "speed_km_per_s": 2.2, "lifetime_ps": 68, "percent_of_heat": 1.4}, {"branch": 3, "at": "q = (1/9, 1/9, 0)", "equivalent_wavevectors": 2, "frequency_cm-1": 37, "speed_km_per_s": 4.5, "lifetime_ps": 14, "percent_of_heat": 1.3}], "heat_capacity_weighted_anharmonic_linewidth_percent_of_frequency": 2.7, "cubic_forces_at_classical_thermal_displacements_percent_of_harmonic": 14, "four_phonon_percent_of_heat_carrying_phonons_scattering": 13, "tunnelling_percent_of_conductivity": 10}, "structure": {"cell": {"a": 5.904, "b": 6.513, "c": 6.859, "alpha": 73.71, "beta": 76.99, "gamma": 70.55}, "sites": [["Tm", "2i", 0.2419, 0.2024, 0.3687], ["W", "2i", 0.3817, 0.3553, 0.7646], ["O", "2i", 0.092, 0.5194, 0.6991], ["O", "2i", 0.3581, 0.2526, 0.0321], ["O", "2i", 0.4195, 0.4752, 0.3108], ["O", "2i", 0.4759, 0.1288, 0.631], ["Cl", "2i", -0.0005, 0.031, 0.7303]], "relaxed_in": "r²SCAN", "starting_structure": "a calculated one from the Materials Project"}, "ground_state": {"method": "r²SCAN", "program": "our DFT code", "energy_above_hull_meV_per_atom": 0, "magnetic_order_without_4f_moments": "none"}, "notes_on_the_results": {"notes": ["The direction of the lowest principal value lies 21° from the normal to b and c.", "The conductivity would be 14% higher without four-phonon scattering, and 1% lower in the relaxation-time approximation.", "Our own correction for the longest sound waves, which phono3py's mesh samples poorly, gives 12% of the conductivity.", "The grains' walls are taken to scatter every phonon. The conductivity in grains includes 0.26 W/(m K) of tunnelling, which was calculated again with the walls' scattering added to the modes' widths. The values by axis within one grain include tunnelling.", "Tunnelling isn't calculated again for the mean values without four-phonon scattering and with one isotope of each element, but is held at 0.26 W/(m K).", "By the fitted force constants, the lowest optical mode at Γ is 59 cm⁻¹, with 45% of its kinetic energy on Cl, 26% on Tm, 19% on O and 11% on W; and the lowest mode of the waves that double the cell, at q = (0, 0, 1/2), is 38 cm⁻¹, with 39% of its kinetic energy on Tm, 35% on W, 13% on Cl and 13% on O. Under 40 cm⁻¹ the fit can be off by tens of cm⁻¹, and can hide a weak instability. A mode can be low because its atoms are heavy, so these shares needn't show which atom is held most loosely.", "A separate calculation of its harmonic spectrum, by frozen waves, found no imaginary mode at its own wavevectors."]}, "run_times": {"this_property": ["Drawing of randomly displaced supercells: 2 s on 4 vCPUs (AMD EPYC).", "Our DFT code, r²SCAN single point, 68 runs: from 13 s (56 atoms, 2 k-points) to 33 s (42 atoms, 2×2×2 k-mesh) on 4 vCPUs (AMD EPYC), summing to 24 min.", "Our DFT code, r²SCAN single point, 78 runs: from 9 s (70 atoms, 4 k-points) to 27 s (70 atoms, 6 k-points) on 16 vCPUs (AMD EPYC), summing to 18 min.", "Our DFT code, r²SCAN DFPT permittivity and Born charges with their ground state (14 atoms, 48 k-points, 4×4×4 k-mesh for the field's response in a reduced basis, 288-point k-mesh for the sum of the electric susceptibility): 2.0 min on 16 vCPUs (AMD EPYC).", "phono3py and FourPhonon, phonon Boltzmann transport with three-phonon scattering and randomly sampled four-phonon processes, after a fit of force constants to given forces (14 atoms, 567 three-phonon q-points): 9.5 min on 16 vCPUs (AMD EPYC).", "Together these used 9.6 vCPU-hours."]}}